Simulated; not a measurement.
{"formula": "Mn3O4", "space_group": "I4_1/amd", "property": "the electronic and static permittivities, Born charges and optical vibrations at Γ", "method": {"name": "the dielectric response, starting from the crystal as relaxed in r²SCAN+U (U = 1.7 eV on Mn)", "program": "our DFT code", "run_in": "PBEsol+U", "as_run": ["Perturbation theory here doesn't take r²SCAN+U with spin, so the crystal was relaxed again in PBEsol+U, with a U of 3.9 eV on Mn. Its cell is then 0.2% larger, and its gap on the k-mesh is 1.34 eV."], "by_quantity": ["birefringence: PBEsol+U, of the electrons alone, at long wavelengths, on the crystal relaxed again in that, with a U of 3.9 eV on Mn; in size", "electronic permittivity, static permittivity: PBEsol+U, on the crystal relaxed again in that, with a U of 3.9 eV on Mn", "refractive index: PBEsol+U, of the electrons alone, at long wavelengths, on the crystal relaxed again in that, with a U of 3.9 eV on Mn"], "in_general": "Perturbation theory gives the electronic permittivity and Born charges, without dispersion corrections. Where it can't take the ground state's functional, the crystal is relaxed in another. Harmonic vibrations give the ions' part. Against measurements, r²SCAN's electronic permittivity was typically 5% off (HSE06's 2%), at worst 31% high or 66% low, and the top frequency 3%. Across 120 crystals, r²SCAN's static permittivity was typically 4% off below 20, and 21% above. Our DFT code gives the electrons' response and force constants. A repeat uses VASP. Our own scripts take slopes where VASP gives only forces or Berry phases, impose symmetry and sum rules, find the modes, and apply Gonze and Lee's formulas.", "caveats": ["In our tests on other crystals, without a U, PBEsol's electronic permittivity was typically 10% above measurement, and more at narrow gaps."]}, "notes": ["Our DFT code calculated the response to a field and the vibrations at Γ by perturbation theory in PBEsol+U, for the relaxed crystal, in its magnetic order and averaged over that order's domains."], "structure": {"origin_choice": 2, "cell": {"a": 5.78, "c": 9.48}, "sites": [["Mn", "4a", 0, 0.75, 0.125], ["Mn", "8d", 0, 0, 0.5], ["O", "16h", 0, 0.0277, 0.258]], "relaxed_in": "r²SCAN+U (U = 1.7 eV on Mn)", "starting_structure": "a measured one from the Crystallography Open Database"}, "values": {"electronic_permittivity": 5.7, "static_permittivity": 11.7, "refractive_index": 2.387, "birefringence": 0.309, "lowest_optical_vibration_at_Γ_in_cm⁻¹": 121, "highest_vibration_at_Γ_without_the_longitudinal_shift_in_cm⁻¹": 625, "highest_vibration_at_Γ_with_the_longitudinal_shift_in_cm⁻¹": 672}, "notes_on_the_results": {"notes": ["Perturbation theory here doesn't take r²SCAN+U with spin, so the crystal was relaxed again in PBEsol+U, with a U of 3.9 eV on Mn. Its cell is then 0.2% larger, and its gap on the k-mesh is 1.34 eV. In our tests on other crystals, without a U, PBEsol's electronic permittivity was typically 10% above measurement, and more at narrow gaps.", "Electronic permittivity ε∞, with the ions held: 6.18 in the plane of a and b and 4.74 along c, with a mean of 5.70. Well below the gap and above the vibrations, the mean gives a refractive index of 2.387, and the birefringence is 0.309, with the lower index for a field along c.", "Born charges in e, as means over directions: Mn1 +2.34, Mn2 +2.89 (principal values +1.96, +2.20 and +4.51), O −2.03 (principal values −2.46, −2.02 and −1.61).", "Static permittivity, with the ions free and the cell held: 11.6 in the plane of a and b and 11.9 along c, with a mean of 11.7. Of the 5.99 that the ions add to the mean, 2.14 comes from the vibration at 489 cm⁻¹ (kinetic energy 66% O and 34% Mn), 1.97 from that at 281 cm⁻¹ (71% O and 29% Mn) and 0.51 from that at 237 cm⁻¹ (54% Mn and 46% O). The lowest vibration that adds 0.1 or more is at 121 cm⁻¹ (80% Mn and 20% O), and adds 0.11. The polar vibrations' mean frequency, weighted by what each adds and taken over inverse squares, is 297 cm⁻¹.", "Optical vibrations at Γ, without the longitudinal shift, run from 121 to 625 cm⁻¹, and number 39. The lowest one's kinetic energy is 80% Mn and 20% O, and the highest one's 100% O. With the field that a long polar wave brings, the highest frequency in any direction is 672 cm⁻¹, and that vibration's kinetic energy is 71% O and 29% Mn."]}, "run_times": {"this_calculation": ["Our DFT code, PBEsol+U single point, 4 runs (14 atoms, spin-polarised): from 23 s (32 k-points, light settings) to 72 s (4×4×4 k-mesh) on 4 vCPUs (Intel Xeon), summing to 2.8 min.", "Our DFT code, PBEsol+U single point (14 atoms, 245 k-points, spin-polarised): 56 s on 16 vCPUs (Intel Xeon).", "Our DFT code, PBEsol+U search for the lowest filling of the orbitals, 2 runs (14 atoms, 16 k-points, spin-polarised, light settings): 7 to 14 s each on 4 vCPUs (Intel Xeon).", "Our DFT code, PBEsol+U relaxation (14 atoms, 4×4×4 k-mesh, spin-polarised, 5 steps): 97 s on 16 vCPUs (Intel Xeon).", "Our DFT code, PBEsol+U single point with band energies, 3 runs (14 atoms, 245 k-points, spin-polarised): from 38 s (bands at 73 k-points) to 80 s (bands at 137 k-points) on 16 vCPUs (Intel Xeon), summing to 2.9 min.", "Our DFT code, PBEsol+U DFPT Γ-point phonons, permittivity and Born charges with their ground state (14 atoms, 144 k-points, 288-point k-mesh for the field's response in a reduced basis, spin-polarised): 16 min on 16 vCPUs (AMD EPYC).", "Together these used 5.8 vCPU-hours."]}}